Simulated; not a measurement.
{"formula": "LiMoO2(AsO4)", "space_group": "P2_1", "property": "Bader charges", "method": {"name": "r²SCAN, with Bader's analysis of the density", "program": "our DFT code", "known_error": "In our tests on over 100 crystals, our DFT code's and VASP's mean charges of an element differed by 0.01 e in the median, and by about 0.3 e at most, in perchlorates, where our DFT code's match a calculation with all the electrons."}, "notes": ["Sites are numbered by element in the order of the structure's list, and are given only where an element's atoms differ by 0.05 e or more.", "A Bader charge is not an oxidation state: in a salt it's usually smaller, and in an alloy it also counts how the atoms share the space.", "Our own script averages the atoms' charges, and gives any maximum of the density on a bond between two like atoms of a non-metal or metalloid to those atoms.", "The remaining notes are on the crystal's structure and ground state.", "The gap in r²SCAN is typically 20 to 30% too narrow, by our tests."], "values": {"mean_charges_e": {"Li": 0.92, "Mo": 2.84, "As": 2.88, "O": -1.11}, "charges_of_unlike_sites_e": {"O1": -0.92, "O2": -0.99, "O3": -1.15, "O4": -1.24, "O5": -1.25, "O6": -1.22, "O7": -1.26, "O8": -1.19, "O9": -0.77, "O10": -1.2, "O11": -1.17, "O12": -0.91}, "mean_basin_volumes_Å3": {"Li": 3.3, "Mo": 9.0, "As": 7.5, "O": 15.6}}, "structure": {"cell": {"a": 5.148, "b": 8.54, "c": 10.349, "beta": 94.89}, "sites": [["Li", "2a", -0.0163, 0, 0.377], ["Li", "2a", 0.2931, 0.3217, 0.8943], ["Mo", "2a", 0.1198, 0.6412, 0.3383], ["Mo", "2a", 0.3204, 0.1553, 0.1507], ["As", "2a", 0.1605, 0.9233, 0.8902], ["As", "2a", 0.3711, 0.29, 0.4599], ["O", "2a", 0.034, 0.1125, 0.2163], ["O", "2a", 0.0711, 0.2943, 0.726], ["O", "2a", 0.109, 0.9685, 0.729], ["O", "2a", 0.1217, 0.3612, 0.0592], ["O", "2a", 0.1657, 0.1494, 0.4973], ["O", "2a", 0.2338, 0.0989, 0.9624], ["O", "2a", 0.2494, 0.4714, 0.4825], ["O", "2a", 0.3331, 0.786, 0.454], ["O", "2a", 0.3444, 0.6157, 0.2316], ["O", "2a", 0.394, 0.7915, 0.9291], ["O", "2a", 0.4501, 0.2738, 0.3047], ["O", "2a", 0.4924, 0.985, 0.1743]], "relaxed_in": "r²SCAN", "starting_structure": "a measured one from the Crystallography Open Database"}, "ground_state": {"method": "r²SCAN", "program": "our DFT code", "energy_above_hull_meV_per_atom": 19, "magnetic_order": "none"}, "run_times": {"this_property": ["Our DFT code, r²SCAN single point with Bader charges (36 atoms, 90 k-points): 35 s on 16 vCPUs (AMD EPYC)."]}}